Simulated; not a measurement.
{"series": "exchange with a surface group, as a guest atom changes (reaction: GeH₄(g) + H* → GeH₃* + H₂(g); crystal: Si; face: (001)-2×1; cover of the other sites: H; at a surface Si atom)", "what_changes": "a guest atom", "about": "These values are gathered from the members' own records, and the series may have further members that aren't given here. A pair of members is compared in the methods that have both. The methods disagree on it if two put it in opposite orders, each by more than any stated margin, and it's otherwise too close to tell if one is within that margin. Signs are counted likewise. A percentage is null where the mean size is within the margin. Agreement between methods doesn't show that they're right.", "quantities": [{"quantity": "the barrier from the lowest earlier minimum on the surface to the saddle, in eV", "methods_and_checks": [{"for": ["none", "with one C atom just under the site", "with one Ge atom just under the site"], "about": "Plane-wave PAW DFT on slabs in the DFT code, with no zero-point terms. A learned potential proposed the structures, r²SCAN+rVV10 converged them, and any other method is a single point on those. This sort of step hasn't been checked against measurements. Where 17 of our saddles' energies from the gas were set against experiments, mostly for small molecules on silicon and metals, r²SCAN+rVV10 was off by 0.38 eV on average (70% of their mean size), and too low in 16. On the same structures the error was 0.30 eV (55%) in rev-vdW-DF2, 0.28 eV (51%) in RPBE. RPBE has no dispersion term, so can put a state that dispersion binds, as it does a large adsorbed molecule, far too high. The methods' agreement is therefore also counted without it. A value “on a cluster” is a hybrid's on the slab, corrected to the named method on a cluster that is cut from it, and so isn't independent of that hybrid's."}, {"for": ["with one P atom just under the site"], "about": "Plane-wave PAW DFT on slabs in the DFT code, with no zero-point terms. A learned potential proposed the structures, r²SCAN+rVV10 converged them, and any other method is a single point on those. This sort of step hasn't been checked against measurements. Where 17 of our saddles' energies from the gas were set against experiments, mostly for small molecules on silicon and metals, r²SCAN+rVV10 was off by 0.38 eV on average (70% of their mean size), and too low in 16. On the same structures the error was 0.30 eV (55%) in rev-vdW-DF2, 0.28 eV (51%) in RPBE. RPBE has no dispersion term, so can put a state that dispersion binds, as it does a large adsorbed molecule, far too high. The methods' agreement is therefore also counted without it."}], "members": [{"member": "none", "r²SCAN+rVV10": 2.08, "CCSD(T) on a cluster": 2.24, "HSE06-D3(BJ)": 2.16, "rev-vdW-DF2": 1.94, "RPBE": 1.99, "ωB97M-V": 2.27}, {"member": "with one C atom just under the site", "r²SCAN+rVV10": 2.09, "CCSD(T) on a cluster": 2.24, "HSE06-D3(BJ)": 2.15, "rev-vdW-DF2": 1.95, "RPBE": 1.99, "ωB97M-V": 2.27}, {"member": "with one Ge atom just under the site", "note": "Its own record lists a doubt.", "r²SCAN+rVV10": 2.08, "CCSD(T) on a cluster": 2.24, "HSE06-D3(BJ)": 2.16, "rev-vdW-DF2": 1.94, "RPBE": 1.99, "ωB97M-V": 2.26}, {"member": "with one P atom just under the site", "note": "Its own record lists a doubt. The program warned of one of its states in HSE06-D3(BJ).", "r²SCAN+rVV10": 2.09, "HSE06-D3(BJ)": 2.17, "rev-vdW-DF2": 1.94, "RPBE": 1.99}], "agreement": {"margin": 0.03, "all methods but CCSD(T) on a cluster and RPBE": {"on_each_member's_sign": {"agree": 4, "disagree": 0}, "on_each_pair's_order": {"agree": 0, "disagree": 0, "too_close_to_tell": 6}}, "all methods": {"on_each_member's_sign": {"agree": 4, "disagree": 0}, "on_each_pair's_order": {"agree": 0, "disagree": 0, "too_close_to_tell": 6}}, "HSE06-D3(BJ) against r²SCAN+rVV10": {"on_each_member's_sign": {"agree": 4, "disagree": 0}, "on_each_pair's_order": {"agree": 0, "disagree": 0, "too_close_to_tell": 6}, "mean_difference": 0.075, "mean_absolute_difference_as_percent_of_the_mean_size": 3.6, "mean_absolute_difference_in_changes_between_members_as_percent_of_their_mean_size": null}, "rev-vdW-DF2 against r²SCAN+rVV10": {"on_each_member's_sign": {"agree": 4, "disagree": 0}, "on_each_pair's_order": {"agree": 0, "disagree": 0, "too_close_to_tell": 6}, "mean_difference": -0.143, "mean_absolute_difference_as_percent_of_the_mean_size": 6.8, "mean_absolute_difference_in_changes_between_members_as_percent_of_their_mean_size": null}, "ωB97M-V against r²SCAN+rVV10": {"on_each_member's_sign": {"agree": 3, "disagree": 0}, "on_each_pair's_order": {"agree": 0, "disagree": 0, "too_close_to_tell": 3}, "mean_difference": 0.183, "mean_absolute_difference_as_percent_of_the_mean_size": 8.8, "mean_absolute_difference_in_changes_between_members_as_percent_of_their_mean_size": null}, "RPBE against r²SCAN+rVV10": {"on_each_member's_sign": {"agree": 4, "disagree": 0}, "on_each_pair's_order": {"agree": 0, "disagree": 0, "too_close_to_tell": 6}, "mean_difference": -0.095, "mean_absolute_difference_as_percent_of_the_mean_size": 4.6, "mean_absolute_difference_in_changes_between_members_as_percent_of_their_mean_size": null}, "CCSD(T) on a cluster against r²SCAN+rVV10": {"on_each_member's_sign": {"agree": 3, "disagree": 0}, "on_each_pair's_order": {"agree": 0, "disagree": 0, "too_close_to_tell": 3}, "mean_difference": 0.157, "mean_absolute_difference_as_percent_of_the_mean_size": 7.5, "mean_absolute_difference_in_changes_between_members_as_percent_of_their_mean_size": null}}}, {"quantity": "the largest rise on the whole way from the reactants to the products, any desorption included, in eV", "methods_and_checks": [{"for": ["none", "with one C atom just under the site", "with one Ge atom just under the site"], "about": "Plane-wave PAW DFT on slabs in the DFT code, with no zero-point terms. A learned potential proposed the structures, r²SCAN+rVV10 converged them, and any other method is a single point on those. This sort of step hasn't been checked against measurements. Where 17 of our saddles' energies from the gas were set against experiments, mostly for small molecules on silicon and metals, r²SCAN+rVV10 was off by 0.38 eV on average (70% of their mean size), and too low in 16. On the same structures the error was 0.30 eV (55%) in rev-vdW-DF2, 0.28 eV (51%) in RPBE. RPBE has no dispersion term, so can put a state that dispersion binds, as it does a large adsorbed molecule, far too high. The methods' agreement is therefore also counted without it. A value “on a cluster” is a hybrid's on the slab, corrected to the named method on a cluster that is cut from it, and so isn't independent of that hybrid's."}, {"for": ["with one P atom just under the site"], "about": "Plane-wave PAW DFT on slabs in the DFT code, with no zero-point terms. A learned potential proposed the structures, r²SCAN+rVV10 converged them, and any other method is a single point on those. This sort of step hasn't been checked against measurements. Where 17 of our saddles' energies from the gas were set against experiments, mostly for small molecules on silicon and metals, r²SCAN+rVV10 was off by 0.38 eV on average (70% of their mean size), and too low in 16. On the same structures the error was 0.30 eV (55%) in rev-vdW-DF2, 0.28 eV (51%) in RPBE. RPBE has no dispersion term, so can put a state that dispersion binds, as it does a large adsorbed molecule, far too high. The methods' agreement is therefore also counted without it."}], "members": [{"member": "none", "r²SCAN+rVV10": 2.08, "CCSD(T) on a cluster": 2.24, "HSE06-D3(BJ)": 2.16, "rev-vdW-DF2": 1.94, "RPBE": 2.17, "ωB97M-V": 2.27}, {"member": "with one C atom just under the site", "r²SCAN+rVV10": 2.09, "CCSD(T) on a cluster": 2.24, "HSE06-D3(BJ)": 2.15, "rev-vdW-DF2": 1.95, "RPBE": 2.19, "ωB97M-V": 2.27}, {"member": "with one Ge atom just under the site", "note": "Its own record lists a doubt.", "r²SCAN+rVV10": 2.08, "CCSD(T) on a cluster": 2.24, "HSE06-D3(BJ)": 2.16, "rev-vdW-DF2": 1.94, "RPBE": 2.16, "ωB97M-V": 2.26}, {"member": "with one P atom just under the site", "note": "Its own record lists a doubt. The program warned of one of its states in HSE06-D3(BJ).", "r²SCAN+rVV10": 2.09, "HSE06-D3(BJ)": 2.17, "rev-vdW-DF2": 1.94, "RPBE": 2.17}], "agreement": {"margin": 0.03, "all methods but CCSD(T) on a cluster and RPBE": {"on_each_member's_sign": {"agree": 4, "disagree": 0}, "on_each_pair's_order": {"agree": 0, "disagree": 0, "too_close_to_tell": 6}}, "all methods": {"on_each_member's_sign": {"agree": 4, "disagree": 0}, "on_each_pair's_order": {"agree": 0, "disagree": 0, "too_close_to_tell": 6}}, "HSE06-D3(BJ) against r²SCAN+rVV10": {"on_each_member's_sign": {"agree": 4, "disagree": 0}, "on_each_pair's_order": {"agree": 0, "disagree": 0, "too_close_to_tell": 6}, "mean_difference": 0.075, "mean_absolute_difference_as_percent_of_the_mean_size": 3.6, "mean_absolute_difference_in_changes_between_members_as_percent_of_their_mean_size": null}, "rev-vdW-DF2 against r²SCAN+rVV10": {"on_each_member's_sign": {"agree": 4, "disagree": 0}, "on_each_pair's_order": {"agree": 0, "disagree": 0, "too_close_to_tell": 6}, "mean_difference": -0.143, "mean_absolute_difference_as_percent_of_the_mean_size": 6.8, "mean_absolute_difference_in_changes_between_members_as_percent_of_their_mean_size": null}, "ωB97M-V against r²SCAN+rVV10": {"on_each_member's_sign": {"agree": 3, "disagree": 0}, "on_each_pair's_order": {"agree": 0, "disagree": 0, "too_close_to_tell": 3}, "mean_difference": 0.183, "mean_absolute_difference_as_percent_of_the_mean_size": 8.8, "mean_absolute_difference_in_changes_between_members_as_percent_of_their_mean_size": null}, "RPBE against r²SCAN+rVV10": {"on_each_member's_sign": {"agree": 4, "disagree": 0}, "on_each_pair's_order": {"agree": 0, "disagree": 0, "too_close_to_tell": 6}, "mean_difference": 0.0875, "mean_absolute_difference_as_percent_of_the_mean_size": 4.2, "mean_absolute_difference_in_changes_between_members_as_percent_of_their_mean_size": null}, "CCSD(T) on a cluster against r²SCAN+rVV10": {"on_each_member's_sign": {"agree": 3, "disagree": 0}, "on_each_pair's_order": {"agree": 0, "disagree": 0, "too_close_to_tell": 3}, "mean_difference": 0.157, "mean_absolute_difference_as_percent_of_the_mean_size": 7.5, "mean_absolute_difference_in_changes_between_members_as_percent_of_their_mean_size": null}}}, {"quantity": "the saddle's energy from the gas, in eV", "methods_and_checks": [{"for": ["none", "with one C atom just under the site", "with one Ge atom just under the site"], "about": "Plane-wave PAW DFT on slabs in the DFT code, with no zero-point terms. A learned potential proposed the structures, r²SCAN+rVV10 converged them, and any other method is a single point on those. This sort of step hasn't been checked against measurements. Where 17 of our saddles' energies from the gas were set against experiments, mostly for small molecules on silicon and metals, r²SCAN+rVV10 was off by 0.38 eV on average (70% of their mean size), and too low in 16. On the same structures the error was 0.30 eV (55%) in rev-vdW-DF2, 0.28 eV (51%) in RPBE. RPBE has no dispersion term, so can put a state that dispersion binds, as it does a large adsorbed molecule, far too high. The methods' agreement is therefore also counted without it. A value “on a cluster” is a hybrid's on the slab, corrected to the named method on a cluster that is cut from it, and so isn't independent of that hybrid's."}, {"for": ["with one P atom just under the site"], "about": "Plane-wave PAW DFT on slabs in the DFT code, with no zero-point terms. A learned potential proposed the structures, r²SCAN+rVV10 converged them, and any other method is a single point on those. This sort of step hasn't been checked against measurements. Where 17 of our saddles' energies from the gas were set against experiments, mostly for small molecules on silicon and metals, r²SCAN+rVV10 was off by 0.38 eV on average (70% of their mean size), and too low in 16. On the same structures the error was 0.30 eV (55%) in rev-vdW-DF2, 0.28 eV (51%) in RPBE. RPBE has no dispersion term, so can put a state that dispersion binds, as it does a large adsorbed molecule, far too high. The methods' agreement is therefore also counted without it."}], "members": [{"member": "none", "r²SCAN+rVV10": 1.89, "CCSD(T) on a cluster": 1.98, "HSE06-D3(BJ)": 1.86, "rev-vdW-DF2": 1.74, "RPBE": 2.17, "ωB97M-V": 2.0}, {"member": "with one C atom just under the site", "r²SCAN+rVV10": 1.89, "CCSD(T) on a cluster": 1.97, "HSE06-D3(BJ)": 1.84, "rev-vdW-DF2": 1.74, "RPBE": 2.19, "ωB97M-V": 1.98}, {"member": "with one Ge atom just under the site", "note": "Its own record lists a doubt.", "r²SCAN+rVV10": 1.89, "CCSD(T) on a cluster": 1.97, "HSE06-D3(BJ)": 1.86, "rev-vdW-DF2": 1.74, "RPBE": 2.16, "ωB97M-V": 1.99}, {"member": "with one P atom just under the site", "note": "Its own record lists a doubt. The program warned of one of its states in HSE06-D3(BJ).", "r²SCAN+rVV10": 1.89, "HSE06-D3(BJ)": 1.86, "rev-vdW-DF2": 1.74, "RPBE": 2.17}], "agreement": {"margin": 0.03, "all methods but CCSD(T) on a cluster and RPBE": {"on_each_member's_sign": {"agree": 4, "disagree": 0}, "on_each_pair's_order": {"agree": 0, "disagree": 0, "too_close_to_tell": 6}}, "all methods": {"on_each_member's_sign": {"agree": 4, "disagree": 0}, "on_each_pair's_order": {"agree": 0, "disagree": 0, "too_close_to_tell": 6}}, "HSE06-D3(BJ) against r²SCAN+rVV10": {"on_each_member's_sign": {"agree": 4, "disagree": 0}, "on_each_pair's_order": {"agree": 0, "disagree": 0, "too_close_to_tell": 6}, "mean_difference": -0.035, "mean_absolute_difference_as_percent_of_the_mean_size": 1.9, "mean_absolute_difference_in_changes_between_members_as_percent_of_their_mean_size": null}, "rev-vdW-DF2 against r²SCAN+rVV10": {"on_each_member's_sign": {"agree": 4, "disagree": 0}, "on_each_pair's_order": {"agree": 0, "disagree": 0, "too_close_to_tell": 6}, "mean_difference": -0.15, "mean_absolute_difference_as_percent_of_the_mean_size": 7.9, "mean_absolute_difference_in_changes_between_members_as_percent_of_their_mean_size": null}, "ωB97M-V against r²SCAN+rVV10": {"on_each_member's_sign": {"agree": 3, "disagree": 0}, "on_each_pair's_order": {"agree": 0, "disagree": 0, "too_close_to_tell": 3}, "mean_difference": 0.1, "mean_absolute_difference_as_percent_of_the_mean_size": 5.3, "mean_absolute_difference_in_changes_between_members_as_percent_of_their_mean_size": null}, "RPBE against r²SCAN+rVV10": {"on_each_member's_sign": {"agree": 4, "disagree": 0}, "on_each_pair's_order": {"agree": 0, "disagree": 0, "too_close_to_tell": 6}, "mean_difference": 0.283, "mean_absolute_difference_as_percent_of_the_mean_size": 14.9, "mean_absolute_difference_in_changes_between_members_as_percent_of_their_mean_size": null}, "CCSD(T) on a cluster against r²SCAN+rVV10": {"on_each_member's_sign": {"agree": 3, "disagree": 0}, "on_each_pair's_order": {"agree": 0, "disagree": 0, "too_close_to_tell": 3}, "mean_difference": 0.0833, "mean_absolute_difference_as_percent_of_the_mean_size": 4.4, "mean_absolute_difference_in_changes_between_members_as_percent_of_their_mean_size": null}}}, {"quantity": "the adsorption energy, in eV", "methods_and_checks": [{"for": ["none", "with one C atom just under the site", "with one Ge atom just under the site"], "about": "Plane-wave PAW DFT on slabs in the DFT code, with no zero-point terms. A learned potential proposed the structures, r²SCAN+rVV10 converged them, and any other method is a single point on those. This sort of step hasn't been checked against measurements. Where 17 of our saddles' energies from the gas were set against experiments, mostly for small molecules on silicon and metals, r²SCAN+rVV10 was off by 0.38 eV on average (70% of their mean size), and too low in 16. On the same structures the error was 0.30 eV (55%) in rev-vdW-DF2, 0.28 eV (51%) in RPBE. RPBE has no dispersion term, so can put a state that dispersion binds, as it does a large adsorbed molecule, far too high. The methods' agreement is therefore also counted without it. A value “on a cluster” is a hybrid's on the slab, corrected to the named method on a cluster that is cut from it, and so isn't independent of that hybrid's."}, {"for": ["with one P atom just under the site"], "about": "Plane-wave PAW DFT on slabs in the DFT code, with no zero-point terms. A learned potential proposed the structures, r²SCAN+rVV10 converged them, and any other method is a single point on those. This sort of step hasn't been checked against measurements. Where 17 of our saddles' energies from the gas were set against experiments, mostly for small molecules on silicon and metals, r²SCAN+rVV10 was off by 0.38 eV on average (70% of their mean size), and too low in 16. On the same structures the error was 0.30 eV (55%) in rev-vdW-DF2, 0.28 eV (51%) in RPBE. RPBE has no dispersion term, so can put a state that dispersion binds, as it does a large adsorbed molecule, far too high. The methods' agreement is therefore also counted without it."}], "members": [{"member": "none", "r²SCAN+rVV10": -0.19, "CCSD(T) on a cluster": -0.26, "HSE06-D3(BJ)": -0.3, "rev-vdW-DF2": -0.19, "RPBE": 0.18, "ωB97M-V": -0.27}, {"member": "with one C atom just under the site", "r²SCAN+rVV10": -0.2, "CCSD(T) on a cluster": -0.27, "HSE06-D3(BJ)": -0.31, "rev-vdW-DF2": -0.2, "RPBE": 0.19, "ωB97M-V": -0.29}, {"member": "with one Ge atom just under the site", "note": "Its own record lists a doubt.", "r²SCAN+rVV10": -0.19, "CCSD(T) on a cluster": -0.26, "HSE06-D3(BJ)": -0.3, "rev-vdW-DF2": -0.19, "RPBE": 0.18, "ωB97M-V": -0.27}, {"member": "with one P atom just under the site", "note": "Its own record lists a doubt. The program warned of one of its states in HSE06-D3(BJ).", "r²SCAN+rVV10": -0.19, "HSE06-D3(BJ)": -0.3, "rev-vdW-DF2": -0.2, "RPBE": 0.18}], "agreement": {"margin": 0.03, "all methods but CCSD(T) on a cluster and RPBE": {"on_each_member's_sign": {"agree": 4, "disagree": 0}, "on_each_pair's_order": {"agree": 0, "disagree": 0, "too_close_to_tell": 6}}, "all methods": {"on_each_member's_sign": {"agree": 0, "disagree": 4}, "on_each_pair's_order": {"agree": 0, "disagree": 0, "too_close_to_tell": 6}}, "HSE06-D3(BJ) against r²SCAN+rVV10": {"on_each_member's_sign": {"agree": 4, "disagree": 0}, "on_each_pair's_order": {"agree": 0, "disagree": 0, "too_close_to_tell": 6}, "mean_difference": -0.11, "mean_absolute_difference_as_percent_of_the_mean_size": 57.1, "mean_absolute_difference_in_changes_between_members_as_percent_of_their_mean_size": null}, "rev-vdW-DF2 against r²SCAN+rVV10": {"on_each_member's_sign": {"agree": 4, "disagree": 0}, "on_each_pair's_order": {"agree": 0, "disagree": 0, "too_close_to_tell": 6}, "mean_difference": -0.0025, "mean_absolute_difference_as_percent_of_the_mean_size": 1.3, "mean_absolute_difference_in_changes_between_members_as_percent_of_their_mean_size": null}, "ωB97M-V against r²SCAN+rVV10": {"on_each_member's_sign": {"agree": 3, "disagree": 0}, "on_each_pair's_order": {"agree": 0, "disagree": 0, "too_close_to_tell": 3}, "mean_difference": -0.0833, "mean_absolute_difference_as_percent_of_the_mean_size": 43.1, "mean_absolute_difference_in_changes_between_members_as_percent_of_their_mean_size": null}, "RPBE against r²SCAN+rVV10": {"on_each_member's_sign": {"agree": 0, "disagree": 4}, "on_each_pair's_order": {"agree": 0, "disagree": 0, "too_close_to_tell": 6}, "mean_difference": 0.375, "mean_absolute_difference_as_percent_of_the_mean_size": 194.8, "mean_absolute_difference_in_changes_between_members_as_percent_of_their_mean_size": null}, "CCSD(T) on a cluster against r²SCAN+rVV10": {"on_each_member's_sign": {"agree": 3, "disagree": 0}, "on_each_pair's_order": {"agree": 0, "disagree": 0, "too_close_to_tell": 3}, "mean_difference": -0.07, "mean_absolute_difference_as_percent_of_the_mean_size": 36.2, "mean_absolute_difference_in_changes_between_members_as_percent_of_their_mean_size": null}}}, {"quantity": "the reaction energy, in eV", "methods_and_checks": [{"for": ["none", "with one C atom just under the site", "with one Ge atom just under the site"], "about": "Plane-wave PAW DFT on slabs in the DFT code, with no zero-point terms. A learned potential proposed the structures, r²SCAN+rVV10 converged them, and any other method is a single point on those. This sort of step hasn't been checked against measurements. Where 17 of our saddles' energies from the gas were set against experiments, mostly for small molecules on silicon and metals, r²SCAN+rVV10 was off by 0.38 eV on average (70% of their mean size), and too low in 16. On the same structures the error was 0.30 eV (55%) in rev-vdW-DF2, 0.28 eV (51%) in RPBE. RPBE has no dispersion term, so can put a state that dispersion binds, as it does a large adsorbed molecule, far too high. The methods' agreement is therefore also counted without it. A value “on a cluster” is a hybrid's on the slab, corrected to the named method on a cluster that is cut from it, and so isn't independent of that hybrid's."}, {"for": ["with one P atom just under the site"], "about": "Plane-wave PAW DFT on slabs in the DFT code, with no zero-point terms. A learned potential proposed the structures, r²SCAN+rVV10 converged them, and any other method is a single point on those. This sort of step hasn't been checked against measurements. Where 17 of our saddles' energies from the gas were set against experiments, mostly for small molecules on silicon and metals, r²SCAN+rVV10 was off by 0.38 eV on average (70% of their mean size), and too low in 16. On the same structures the error was 0.30 eV (55%) in rev-vdW-DF2, 0.28 eV (51%) in RPBE. RPBE has no dispersion term, so can put a state that dispersion binds, as it does a large adsorbed molecule, far too high. The methods' agreement is therefore also counted without it."}], "members": [{"member": "none", "r²SCAN+rVV10": -0.3, "CCSD(T) on a cluster": -0.29, "HSE06-D3(BJ)": -0.41, "rev-vdW-DF2": -0.34, "RPBE": -0.09, "ωB97M-V": -0.25}, {"member": "with one C atom just under the site", "r²SCAN+rVV10": -0.26, "CCSD(T) on a cluster": -0.26, "HSE06-D3(BJ)": -0.37, "rev-vdW-DF2": -0.29, "RPBE": 0.04, "ωB97M-V": -0.23}, {"member": "with one Ge atom just under the site", "note": "Its own record lists a doubt.", "r²SCAN+rVV10": -0.3, "CCSD(T) on a cluster": -0.29, "HSE06-D3(BJ)": -0.41, "rev-vdW-DF2": -0.34, "RPBE": -0.1, "ωB97M-V": -0.25}, {"member": "with one P atom just under the site", "note": "Its own record lists a doubt. The program warned of one of its states in HSE06-D3(BJ).", "r²SCAN+rVV10": -0.29, "HSE06-D3(BJ)": -0.4, "rev-vdW-DF2": -0.33, "RPBE": -0.03}], "agreement": {"margin": 0.03, "all methods but CCSD(T) on a cluster and RPBE": {"on_each_member's_sign": {"agree": 4, "disagree": 0}, "on_each_pair's_order": {"agree": 0, "disagree": 0, "too_close_to_tell": 6}}, "all methods": {"on_each_member's_sign": {"agree": 2, "disagree": 1, "too_close_to_tell": 1}, "on_each_pair's_order": {"agree": 0, "disagree": 0, "too_close_to_tell": 6}}, "HSE06-D3(BJ) against r²SCAN+rVV10": {"on_each_member's_sign": {"agree": 4, "disagree": 0}, "on_each_pair's_order": {"agree": 2, "disagree": 0, "too_close_to_tell": 4}, "mean_difference": -0.11, "mean_absolute_difference_as_percent_of_the_mean_size": 38.3, "mean_absolute_difference_in_changes_between_members_as_percent_of_their_mean_size": null}, "rev-vdW-DF2 against r²SCAN+rVV10": {"on_each_member's_sign": {"agree": 4, "disagree": 0}, "on_each_pair's_order": {"agree": 2, "disagree": 0, "too_close_to_tell": 4}, "mean_difference": -0.0375, "mean_absolute_difference_as_percent_of_the_mean_size": 13.0, "mean_absolute_difference_in_changes_between_members_as_percent_of_their_mean_size": null}, "ωB97M-V against r²SCAN+rVV10": {"on_each_member's_sign": {"agree": 3, "disagree": 0}, "on_each_pair's_order": {"agree": 0, "disagree": 0, "too_close_to_tell": 3}, "mean_difference": 0.0433, "mean_absolute_difference_as_percent_of_the_mean_size": 15.1, "mean_absolute_difference_in_changes_between_members_as_percent_of_their_mean_size": null}, "RPBE against r²SCAN+rVV10": {"on_each_member's_sign": {"agree": 2, "disagree": 1, "too_close_to_tell": 1}, "on_each_pair's_order": {"agree": 2, "disagree": 0, "too_close_to_tell": 4}, "mean_difference": 0.242, "mean_absolute_difference_as_percent_of_the_mean_size": 84.3, "mean_absolute_difference_in_changes_between_members_as_percent_of_their_mean_size": null}, "CCSD(T) on a cluster against r²SCAN+rVV10": {"on_each_member's_sign": {"agree": 3, "disagree": 0}, "on_each_pair's_order": {"agree": 0, "disagree": 0, "too_close_to_tell": 3}, "mean_difference": 0.00667, "mean_absolute_difference_as_percent_of_the_mean_size": 2.3, "mean_absolute_difference_in_changes_between_members_as_percent_of_their_mean_size": null}}}]}